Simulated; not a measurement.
{"material": "Rh(001) on ZrSiO₄(101) (zircon structure)", "family": "metal films on oxides and halides", "design": {"metal": "Rh(001)", "substrate": "ZrSiO4(101)"}, "interface": "Rh(001) on ZrSiO₄(101) (zircon structure)", "metal_structure": "fcc", "model": "A clean film on a clean face, at 0 K. It is strained to a common cell with at least six of its atoms to a layer, and never to a smaller one or a multiple of that, even where the two lattices match, so it usually meets the face at many different sites. The work of adhesion is the work to part them, or twice the metal's surface energy if that is less. The contact angle follows from it by the Young–Dupré equation.", "method": "r²SCAN+rVV10 with PAW at 450 eV, in the DFT code. The learned potential PET-MAD searched for the face's reconstruction and the film's placing, and DFT relaxed the lowest that it found, with the ceramic's lower half held and the film's outer layers rigid. There is no dipole correction. Each material's crystal and surface energy, and an insulator's band edges, were calculated once beforehand, and aren't among this design's timed runs.", "check_against_measurements": {"summary": "The work of adhesion was compared with published wetting, mostly read at second hand (Harding 1970, Ogino 1973, Li 1992, Gladkikh 2015, and others). Nearly all is of liquid drops, whose works were divided by 0.78, the median ratio of the liquids' measured tensions to the calculated surface energies. On 46 pairs, changes were 0.73 J/m² off, against 0.84 for predicting none, but changes of substrate alone were no better than predicting none, and Fe, Co and Ni on silica came out about 1 J/m² too low. So the least change is supported only for a change of metal. A single contact angle, fitted to all pairs, does better, at 0.60. Pairs that reacted in the laboratory were left out, though some are allowed here, such as Ti on MgO. The angle was not scored, and the height and the barrier are unchecked. Three pairs that were found later, on Y₂O₃ and BaTiO₃, were missed by 0.4 to 0.6 J/m², and leave those figures nearly as they are. Only 16 of the listed crystals were compared, so the rest are unchecked, as are films of Sb, Bi and compounds.", "properties": {"work of adhesion": {"bar": "missed, with an error in a change of 0.73 J/m² where at most 0.45 was allowed, and 73% of signs right where 80% were needed", "least_change_taken_as_resolved": "0.8 J/m²"}}, "failed": {"a work of adhesion's change between two substrates": "an error in a change of 0.68 J/m², against a bar of 0.45 and 0.60 for predicting no change"}}, "caution": "Some of these results are doubtful; see the notes after them.", "work_of_adhesion_J_per_m2": 1.83, "work_to_part_J_per_m2": 1.83, "work_to_part_before_sides_relax_J_per_m2": 2.23, "work_to_part_by_PET_MAD_J_per_m2": 1.28, "contact_angle_degrees": 114, "metal_surface_energy_J_per_m2": 3.08, "ceramic_surface_energy_mean_of_both_faces_J_per_m2": 1.92, "first_layer_above_highest_ceramic_atom_angstrom": 2.03, "first_layer_to_nearest_ceramic_atom": {"Rh–Zr": {"least_angstrom": 2.57, "mean_angstrom": 2.93}, "Rh–O": {"least_angstrom": 2.12, "mean_angstrom": 2.41}, "Rh–Si": {"least_angstrom": 3.16, "mean_angstrom": 3.58}}, "area_angstrom2": 58.9, "film_principal_strains": [0.0441, -0.0174], "angle_as_laid_between_film_shortest_in_plane_bond_and_face_shortest_repeat_degrees": 0.0, "k_mesh": [5, 3, 1], "electron_barrier_with_HSE06_edges_eV": 3.18, "ceramic_HSE06_gap_on_its_mesh_eV": 6.51, "barrier_range_over_the_middle_atoms_eV": 0.7, "barrier_definition": "The bulk's HSE06 conduction edge, lined up on the electrostatic potential at the slab's middle atoms, less the slab's r²SCAN+rVV10 Fermi level. The range is the span of those atoms' line-ups. That span is between single sites of a thin, relaxed slab, and isn't the mean's error. In 101 test designs the innermost atoms alone moved the mean by at most about 0.25 eV.", "bulk_HSE06_and_r2SCAN_edges_seconds_on_16_CPUs": 24, "structure_relaxed_by_PET_MAD": {"cell_angstrom": [[5.548, 0.0, 0.0], [2.322, 10.616, 0.0], [0.0, 0.0, 26.119]], "elements": ["Zr", "Zr", "O", "O", "O", "O", "O", "O", "O", "O", "Si", "Si", "Si", "Si", "O", "O", "O", "O", "O", "O", "O", "O", "Zr", "Zr", "Zr", "Zr", "O", "O", "O", "O", "O", "O", "O", "O", "Si", "Si", "Si", "Si", "O", "O", "O", "O", "O", "O", "O", "O", "Zr", "Zr", "Rh", "Rh", "Rh", "Rh", "Rh", "Rh", "Rh", "Rh", "Rh", "Rh", "Rh", "Rh", "Rh", "Rh", "Rh", "Rh", "Rh", "Rh", "Rh", "Rh", "Rh", "Rh", "Rh", "Rh", "Rh", "Rh", "Rh", "Rh", "Rh", "Rh", "Rh", "Rh"], "positions_angstrom": [[0.808, 1.458, 5.588], [4.743, 6.766, 5.588], [1.8, 3.21, 5.5], [5.735, 8.518, 5.5], [3.356, 5.307, 5.5], [7.29, 10.615, 5.5], [4.733, 2.661, 5.89], [3.12, 7.969, 5.89], [2.374, 0.297, 6.271], [6.309, 5.605, 6.271], [2.102, 4.612, 6.243], [6.036, 9.92, 6.243], [4.793, 2.616, 7.475], [3.18, 7.924, 7.475], [0.576, 1.629, 7.636], [4.51, 6.937, 7.636], [2.226, 4.519, 7.909], [6.161, 9.827, 7.909], [3.516, 2.037, 8.271], [1.903, 7.345, 8.271], [4.976, 4.005, 8.271], [3.363, 9.313, 8.271], [2.096, 0.502, 8.592], [6.031, 5.81, 8.592], [3.211, 3.804, 9.643], [7.136, 9.098, 9.654], [0.333, 0.282, 10.014], [4.268, 5.604, 10.012], [1.836, 2.234, 10.095], [5.741, 7.554, 10.094], [1.453, 5.083, 10.36], [5.385, 10.348, 10.341], [4.784, 2.699, 10.64], [3.113, 7.982, 10.699], [0.505, 1.669, 10.828], [4.419, 6.986, 10.849], [1.636, 4.993, 11.99], [5.545, 10.298, 11.973], [3.022, 4.125, 11.927], [6.888, 9.372, 11.983], [0.481, 1.521, 12.436], [4.42, 6.863, 12.462], [6.082, 4.187, 12.837], [4.328, 9.588, 12.781], [3.334, 1.159, 12.622], [1.722, 6.417, 12.775], [4.458, 2.915, 12.735], [2.808, 8.178, 12.82], [1.662, 3.752, 14.937], [4.403, 3.865, 15.184], [4.344, 6.621, 14.934], [4.202, 9.568, 14.907], [2.81, 11.897, 14.674], [1.544, 6.608, 14.919], [6.973, 9.463, 15.037], [5.529, 11.95, 14.739], [0.308, 2.622, 16.897], [2.999, 2.667, 16.892], [2.96, 5.342, 16.814], [2.887, 7.986, 16.759], [2.787, 10.629, 16.883], [5.772, 5.312, 16.855], [5.653, 7.971, 16.786], [5.54, 10.643, 16.941], [1.643, 3.992, 18.725], [4.416, 3.992, 18.725], [4.304, 6.646, 18.725], [4.19, 9.3, 18.725], [4.078, 11.954, 18.725], [1.53, 6.646, 18.725], [6.964, 9.3, 18.725], [6.851, 11.954, 18.725], [0.312, 2.664, 20.619], [3.086, 2.664, 20.619], [2.973, 5.318, 20.619], [2.86, 7.972, 20.619], [2.747, 10.626, 20.619], [5.747, 5.318, 20.619], [5.634, 7.972, 20.619], [5.521, 10.626, 20.619]]}, "structure_relaxed_by_DFT": {"cell_angstrom": [[5.548, 0.0, 0.0], [2.322, 10.616, 0.0], [0.0, 0.0, 26.119]], "elements": ["Zr", "Zr", "O", "O", "O", "O", "O", "O", "O", "O", "Si", "Si", "Si", "Si", "O", "O", "O", "O", "O", "O", "O", "O", "Zr", "Zr", "Zr", "Zr", "O", "O", "O", "O", "O", "O", "O", "O", "Si", "Si", "Si", "Si", "O", "O", "O", "O", "O", "O", "O", "O", "Zr", "Zr", "Rh", "Rh", "Rh", "Rh", "Rh", "Rh", "Rh", "Rh", "Rh", "Rh", "Rh", "Rh", "Rh", "Rh", "Rh", "Rh", "Rh", "Rh", "Rh", "Rh", "Rh", "Rh", "Rh", "Rh", "Rh", "Rh", "Rh", "Rh", "Rh", "Rh", "Rh", "Rh"], "positions_angstrom": [[0.808, 1.458, 5.588], [4.743, 6.766, 5.588], [1.8, 3.21, 5.5], [5.735, 8.518, 5.5], [3.356, 5.307, 5.5], [7.29, 10.615, 5.5], [4.733, 2.661, 5.89], [3.12, 7.969, 5.89], [2.374, 0.297, 6.271], [6.309, 5.605, 6.271], [2.102, 4.612, 6.243], [6.036, 9.92, 6.243], [4.793, 2.616, 7.475], [3.18, 7.924, 7.475], [0.576, 1.629, 7.636], [4.51, 6.937, 7.636], [2.226, 4.519, 7.909], [6.161, 9.827, 7.909], [3.516, 2.037, 8.271], [1.903, 7.345, 8.271], [4.976, 4.005, 8.271], [3.363, 9.313, 8.271], [2.096, 0.502, 8.592], [6.031, 5.81, 8.592], [3.219, 3.798, 9.646], [7.146, 9.088, 9.658], [0.338, 0.282, 10.0], [4.277, 5.604, 10.009], [1.839, 2.225, 10.084], [5.748, 7.542, 10.102], [1.45, 5.068, 10.333], [5.385, 10.34, 10.303], [4.79, 2.697, 10.616], [3.122, 7.97, 10.687], [0.503, 1.669, 10.816], [4.423, 6.979, 10.863], [1.642, 4.983, 11.962], [5.538, 10.295, 11.932], [3.03, 4.123, 11.887], [6.889, 9.38, 11.938], [0.479, 1.514, 12.423], [4.411, 6.844, 12.486], [6.101, 4.166, 12.811], [4.326, 9.571, 12.722], [3.321, 1.158, 12.568], [1.718, 6.417, 12.719], [4.449, 2.907, 12.733], [2.789, 8.187, 12.822], [1.638, 3.794, 14.887], [4.4, 3.856, 15.126], [4.365, 6.616, 14.822], [4.204, 9.587, 14.841], [2.796, 11.898, 14.62], [1.525, 6.649, 14.855], [6.99, 9.458, 14.994], [5.523, 11.921, 14.684], [0.329, 2.627, 16.841], [3.002, 2.668, 16.837], [2.958, 5.34, 16.734], [2.898, 7.984, 16.701], [2.794, 10.631, 16.835], [5.771, 5.315, 16.774], [5.652, 7.978, 16.719], [5.536, 10.636, 16.886], [1.649, 3.991, 18.65], [4.422, 3.991, 18.65], [4.31, 6.645, 18.65], [4.196, 9.299, 18.65], [4.084, 11.953, 18.65], [1.536, 6.645, 18.65], [6.97, 9.299, 18.65], [6.857, 11.953, 18.65], [0.318, 2.664, 20.544], [3.092, 2.664, 20.544], [2.979, 5.318, 20.544], [2.866, 7.972, 20.544], [2.753, 10.626, 20.544], [5.753, 5.318, 20.544], [5.64, 7.972, 20.544], [5.527, 10.626, 20.544]]}, "notes_on_the_results": {"warnings": ["The first layer's atoms have moved sideways against one another by 0.6 Å in rms, so that layer has turned or rearranged under the rest of the film, and the results are for that structure. In PET-MAD this placing takes 1.28 J/m² to part, against a median of 1.28 for all 16."]}, "run_times": ["search of a film's placings with PET-MAD (80 atoms): 119 s on 16 vCPUs (AMD EPYC).", "r²SCAN+rVV10 relaxation of a slab, 5 runs (32 to 80 atoms): 27 to 167 s each on 16 vCPUs (AMD EPYC).", "r²SCAN+rVV10 levels of a slab (80 atoms): 73 s on 16 vCPUs (AMD EPYC)."]}